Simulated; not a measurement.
{"formula": "Y2VO5", "space_group": "P2_12_12_1", "property": "electric field gradients and quadrupole couplings", "method": {"name": "r²SCAN+U (U = 1 eV on V)", "program": "dft", "known_error": "In our tests on 74 crystals, none a known magnet or with a U, 83 quadrupole couplings lay typically 10% from the measured ones, but small ones can be far off, and in four salts with nearly degenerate d orbitals Fe's Mössbauer splittings were mostly 1.6 to 3 times too large."}, "notes": ["The gradients are for atoms at rest. Vzz is the tensor's principal value of largest size. A coupling is the size of eQVzz/h, for the isotope's tabulated quadrupole moment Q (Stone, IAEA, INDC(NDS)-0833, 2021). A site's number counts its element's sites in the structure's order.", "The gradients are those of the magnetic state, whose order, uneven filling of the orbitals or slight distortion can give a site a gradient or an asymmetry that the structure's symmetry forbids. Where it makes a site's atoms differ, the largest is given. An NQR line leaves out the hyperfine field of that order, which would split it.", "The remaining notes are on the crystal's structure and ground state.", "r²SCAN+U can choose the wrong magnetic order, or give one to a crystal that really has none.", "A U can give moments to a compound with one d electron that really has none, as it does the metal SrVO₃, and VO₂, whose ions really pair.", "With a U, an order of the d orbitals can distort a crystal far more than it really does."], "caution": "The crystal's structure or ground state is in some doubt; see the notes after the results.", "structure": {"cell": {"a": 3.552, "b": 7.454, "c": 15.397}, "sites": [["Y", "4a", 0.0008, 0.1096, 0.2592], ["Y", "4a", 0.0013, 0.122, 0.9217], ["V", "4a", 0.0267, 0.1243, 0.5787], ["O", "4a", 0.0004, 0.8479, 0.8499], ["O", "4a", 0.001, 0.3439, 0.1721], ["O", "4a", 0.0015, 0.4002, 0.9887], ["O", "4a", 0.0017, 0.493, 0.8241], ["O", "4a", 0.0031, 0.8397, 0.0443]], "relaxed_in": "r²SCAN+U (U = 1 eV on V)", "starting_structure": "a calculated one from the Alexandria database"}, "values": {"sites": {"Y1": {"Vzz_1e21_V_per_m2": 12.2, "asymmetry": 0.69}, "Y2": {"Vzz_1e21_V_per_m2": 12.1, "asymmetry": 0.32}, "V": {"Vzz_1e21_V_per_m2": 7.61, "asymmetry": 0.55, "Vzz_axis": "at 35° to its shortest bond (to O)", "isotope": "51V", "quadrupole_coupling_size_MHz": 9.57, "highest_NQR_line_MHz": 1.99}, "O1": {"Vzz_1e21_V_per_m2": 2.77, "asymmetry": 0.47, "isotope": "17O", "quadrupole_coupling_size_MHz": 1.72, "highest_NQR_line_MHz": 0.495}, "O2": {"Vzz_1e21_V_per_m2": -1.02, "asymmetry": 0.16, "isotope": "17O", "quadrupole_coupling_size_MHz": 0.631, "highest_NQR_line_MHz": 0.188}, "O3": {"Vzz_1e21_V_per_m2": 3.07, "asymmetry": 0.45, "isotope": "17O", "quadrupole_coupling_size_MHz": 1.9, "highest_NQR_line_MHz": 0.549}, "O4": {"Vzz_1e21_V_per_m2": -5.05, "asymmetry": 0.24, "isotope": "17O", "quadrupole_coupling_size_MHz": 3.12, "highest_NQR_line_MHz": 0.926}, "O5": {"Vzz_1e21_V_per_m2": 3.28, "asymmetry": 0.64, "isotope": "17O", "quadrupole_coupling_size_MHz": 2.03, "highest_NQR_line_MHz": 0.57}}}, "ground_state": {"method": "r²SCAN+U", "program": "dft", "energy_above_hull_meV_per_atom": 52, "magnetic_order": "ferromagnetic", "kind_of_order_is_decided_in_this_method": false}, "notes_on_the_results": {"notes": ["By Löwdin's projections, V's d orbitals hold 3.17 electrons, and dxy + dx²−y² − (dxz + dyz)/2 − dz² is +0.47, with z along the axis of Vzz. These counts move charge from anions to cations, so they compare only between sites with like neighbours, and to about 0.03 electron. A positive imbalance makes Vzz more positive, but uneven p orbitals, which aren't counted, often outweigh it.", "The remaining notes are on the crystal's structure and ground state.", "The crystal's relaxation began in space group Pnma with 32 atoms in the primitive cell, and didn't keep that symmetry.", "The magnetic order is undecided, since the lowest states are too close to rank with confidence.", "The gap depends on the order: in r²SCAN+U and on the same k-points, another state, with opposed spins and no net moment, has a gap that is 0.06 eV wider.", "The electrons with a U may settle in several states, and this is the lowest that a search found in this cell."]}, "run_times": {"this_property": ["r²SCAN+U single point with electric field gradients (32 atoms, 96 k-points, spin-polarised): 75 s on 16 vCPUs (AMD EPYC).", "r²SCAN+U single point (32 atoms, 96 k-points, spin-polarised): 88 s on 16 vCPUs (AMD EPYC).", "Together these used 43 vCPU-minutes."]}}